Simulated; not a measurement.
{"formula": "RbH", "space_group": "Pm-3m", "property": "refractive index and optical absorption", "method": {"name": "r²SCAN by independent particles, moved to HSE06's gap, without excitons, local fields, phonons or spin–orbit coupling", "program": "dft", "known_error": "In our tests on 54 crystals with direct gaps over 1.2 eV, it missed the refractive index measured below the gap by 3% on average, while Abbe numbers were about a quarter too high, and absorption near the edge was often only half the measured."}, "notes": ["The onsets share the error of HSE06's gap. In our tests on 150 semiconductors to which it gave 1 to 4 eV, HSE06 missed the measured gap by 0.3 eV on average, and was up to about 1 eV too narrow in ionic ones.", "The remaining notes are on the crystal's structure and ground state.", "The gap in r²SCAN is typically 20 to 30% too narrow, by our tests."], "structure": {"cell": {"a": 3.57}, "sites": [["Rb", "1a", 0, 0, 0], ["H", "1b", 0.5, 0.5, 0.5]], "relaxed_in": "r²SCAN", "starting_structure": "a calculated one from the Alexandria database"}, "values": {"refractive_index_at_long_wavelengths": 1.71, "electronic_permittivity": 2.91, "refractive_index_at_589_nm": 1.76, "abbe_number": 19, "onset_of_direct_absorption_at_1_per_μm_eV": 4.3, "onset_above_band_gap_eV": 0.98, "onset_of_direct_absorption_at_10_per_μm_eV": 4.44, "direct_absorption_at_589_nm_per_μm": 0, "efficiency_of_an_ideal_solar_cell_0.5_μm_thick_by_direct_absorption_percent": 0.0}, "ground_state": {"method": "r²SCAN", "program": "dft", "energy_above_hull_meV_per_atom": 36, "magnetic_order": "none"}, "notes_on_the_results": {"notes": ["Every transition is moved up by 0.49 eV, which makes the least direct gap 4.30 eV, as in HSE06. The band gap in HSE06 is 3.32 eV, and without phonons nothing is absorbed between the two.", "The transition across r²SCAN's least direct gap, at X, is allowed: its Kane energy 2|p|²/m is 3.23 eV, as a mean over polarisations.", "Up to 11 eV, the mean ε₂, smoothed by 0.1 eV, has peaks of 5.6 at 6.4 eV and 1.9 at 8.8 eV.", "The remaining notes are on the crystal's structure and ground state.", "The crystal lies 36 meV per atom above another structure of this formula, a measured one (COD 4106785) in space group Fm-3m."]}, "run_times": {"this_property": ["HSE06 single point (2 atoms, 256 k-points): 5 s on 16 vCPUs (Intel Xeon).", "r²SCAN single point with independent-particle optics (2 atoms, 500 k-points, 15 bands, k·p interpolation between the k-points): 4 s on 4 vCPUs (AMD EPYC).", "r²SCAN single point with independent-particle optics (2 atoms, 500 k-points, 1 k-point for the optics, 6 empty bands): 1 s on 4 vCPUs (AMD EPYC).", "Together these used 1.7 vCPU-minutes."]}}